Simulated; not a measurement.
{"material": "Al(001) on TiO₂(101) (anatase structure)", "family": "metal films on ceramics with which they would react", "design": {"metal": "Al(001)", "substrate": "anatase(101)"}, "interface": "Al(001) on TiO₂(101) (anatase structure)", "metal_structure": "fcc", "model": "A clean film on a clean face, at 0 K. It is strained to a common cell with at least six of its atoms to a layer, and never to a smaller one or a multiple of that, even where the two lattices match, so it usually meets the face at many different sites. The work of adhesion is the work to part them, or twice the metal's surface energy if that is less. The contact angle follows from it by the Young–Dupré equation.", "method": "r²SCAN+rVV10 with PAW at 450 eV, in the DFT code. The learned potential PET-MAD searched for the face's reconstruction and the film's placing, and DFT relaxed the lowest that it found, with the ceramic's lower half held and the film's outer layers rigid. There is no dipole correction. Each material's crystal and surface energy, and an insulator's band edges, were calculated once beforehand, and aren't among this design's timed runs.", "check_against_measurements": {"summary": "This method failed its check. On 45 pairs that would react, changes in the work of adhesion were 1.3 J/m² from those of liquid drops, mostly read at second hand, where 0.45 was allowed and predicting none gives 0.94. Under half of the large changes had the right sign. The drops' works were divided by 0.78, for temperature. A real drop lies on the products of its reaction, while this film lies on the unreacted crystal. The angle was not scored, and the height and any barrier are unchecked.", "properties": {}}, "warnings": ["A barrier below about 1 eV may be no barrier at all, since r²SCAN's Fermi level stops near its own conduction edge, which lies up to 0.8 eV below HSE06's.", "There is no Hubbard U, and no spin unless the metal is a magnet, so electrons that pass to the oxide's cations are poorly described."], "caution": "Some of these results are doubtful; see the notes after them.", "work_of_adhesion_J_per_m2": 0.97, "work_to_part_J_per_m2": 0.97, "work_to_part_before_sides_relax_J_per_m2": 1.69, "work_to_part_by_PET_MAD_J_per_m2": 0.71, "given_back_as_sides_relax_J_per_m2": {"film": 0.24, "ceramic": 0.49}, "contact_angle_degrees": 101, "metal_surface_energy_J_per_m2": 1.2, "ceramic_surface_energy_mean_of_both_faces_J_per_m2": 0.91, "first_layer_above_highest_ceramic_atom_angstrom": 2.05, "first_layer_to_nearest_ceramic_atom": {"Al–O": {"least_angstrom": 1.8, "mean_angstrom": 2.67, "film_atoms": 10, "film_atoms_near_the_least": 4, "near_means_within_angstrom": 0.35}, "Al–Ti": {"least_angstrom": 3.16, "mean_angstrom": 3.38, "film_atoms": 10, "film_atoms_near_the_least": 8, "near_means_within_angstrom": 0.35}}, "in_the_top_angstrom_of_a_cell_of_the_bare_face": "2 O and 1 Ti", "area_angstrom2": 77.4, "film_principal_strains": [0.0066, -0.0339], "angle_as_laid_between_film_shortest_in_plane_bond_and_face_shortest_repeat_degrees": 21.2, "k_mesh": [5, 2, 1], "electron_barrier_with_HSE06_edges_eV": 0.06, "ceramic_HSE06_gap_on_its_mesh_eV": 3.67, "barrier_range_over_the_middle_atoms_eV": 0.29, "barrier_definition": "The bulk's HSE06 conduction edge, lined up on the electrostatic potential at the slab's middle atoms, less the slab's r²SCAN+rVV10 Fermi level. The range is the span of those atoms' line-ups. That span is between single sites of a thin, relaxed slab, and isn't the mean's error. In 173 test designs the innermost atoms alone moved the mean by at most about 0.25 eV.", "bulk_HSE06_and_r2SCAN_edges_seconds_on_16_CPUs": 140, "structure_relaxed_by_PET_MAD": {"cell_angstrom": [[-4.156, 3.543, 0.0], [-9.377, -10.629, 0.0], [0.0, 0.0, 28.835]], "elements": ["O", "O", "O", "O", "Ti", "Ti", "Ti", "Ti", "O", "O", "O", "O", "O", "O", "O", "O", "Ti", "Ti", "Ti", "Ti", "O", "O", "O", "O", "O", "O", "O", "O", "Ti", "Ti", "Ti", "Ti", "O", "O", "O", "O", "O", "O", "O", "O", "Ti", "Ti", "Ti", "Ti", "O", "O", "O", "O", "O", "O", "O", "O", "Ti", "Ti", "Ti", "Ti", "O", "O", "O", "O", "O", "O", "O", "O", "Ti", "Ti", "Ti", "Ti", "O", "O", "O", "O", "Al", "Al", "Al", "Al", "Al", "Al", "Al", "Al", "Al", "Al", "Al", "Al", "Al", "Al", "Al", "Al", "Al", "Al", "Al", "Al", "Al", "Al", "Al", "Al", "Al", "Al", "Al", "Al", "Al", "Al", "Al", "Al", "Al", "Al", "Al", "Al", "Al", "Al", "Al", "Al"], "positions_angstrom": [[-8.068, -5.076, 5.5], [-6.762, -1.533, 5.5], [-9.373, -8.618, 5.5], [-5.457, 2.01, 5.5], [-9.578, -4.518, 6.312], [-4.117, -4.518, 6.312], [-10.883, -8.061, 6.312], [-2.812, -0.976, 6.312], [-10.72, -6.11, 6.119], [-9.415, -2.567, 6.119], [-2.648, 0.976, 6.119], [-3.954, -2.567, 6.119], [-7.262, -7.383, 6.902], [-5.957, -3.84, 6.902], [-12.723, -7.383, 6.902], [-4.652, -0.298, 6.902], [-8.262, -9.027, 6.95], [-6.956, -5.484, 6.95], [-4.346, 1.602, 6.95], [-5.651, -1.941, 6.95], [-8.734, -4.829, 7.853], [-7.429, -1.286, 7.853], [-10.04, -8.372, 7.853], [-1.968, -1.286, 7.853], [-12.087, -5.606, 8.957], [-6.627, -5.606, 8.957], [-4.016, 1.48, 8.957], [-5.321, -2.063, 8.957], [-8.311, -4.986, 9.723], [-7.006, -1.443, 9.723], [-9.616, -8.528, 9.723], [-1.545, -1.443, 9.723], [-9.312, -6.629, 9.87], [-8.007, -3.086, 9.87], [-1.241, 0.457, 9.87], [-6.702, 0.457, 9.87], [-10.06, -4.34, 10.43], [-4.602, -4.34, 10.419], [-11.366, -7.884, 10.43], [-3.296, -0.799, 10.436], [-11.087, -5.976, 10.481], [-5.621, -5.973, 10.48], [-3.015, 1.11, 10.491], [-4.322, -2.431, 10.49], [-8.599, -8.914, 11.343], [-7.281, -5.36, 11.356], [-4.678, 1.725, 11.351], [-5.991, -1.828, 11.355], [-10.661, -6.133, 12.464], [-9.321, -2.583, 12.456], [-2.586, 0.948, 12.475], [-3.905, -2.614, 12.472], [-8.27, -9.034, 13.256], [-6.951, -5.509, 13.265], [-4.328, 1.589, 13.262], [-5.642, -1.942, 13.273], [-7.948, -7.142, 13.369], [-6.586, -3.616, 13.455], [-13.375, -7.15, 13.394], [-5.325, -0.047, 13.372], [-8.631, -4.88, 14.106], [-7.345, -1.321, 14.125], [-9.952, -8.408, 14.097], [-1.858, -1.33, 14.101], [-9.74, -6.479, 13.961], [-8.409, -2.941, 13.949], [-1.641, 0.595, 13.981], [-2.954, -2.931, 13.97], [-11.338, -5.866, 14.869], [-5.886, -6.053, 14.862], [-3.232, 1.166, 14.898], [-4.5, -2.206, 14.872], [-19.772, -13.479, 16.621], [-17.587, -11.979, 17.351], [-15.515, -10.092, 17.223], [-14.165, -7.119, 17.09], [-20.821, -16.205, 16.661], [-22.179, -12.226, 17.159], [-20.004, -10.544, 17.257], [-17.961, -8.838, 16.631], [-16.907, -6.107, 16.696], [-23.212, -14.832, 17.243], [-21.441, -14.333, 19.198], [-19.628, -12.251, 19.329], [-17.755, -10.069, 19.282], [-16.008, -7.895, 19.017], [-14.039, -5.848, 19.416], [-19.507, -16.237, 19.346], [-17.621, -14.072, 19.319], [-15.683, -11.908, 19.296], [-13.894, -9.688, 19.343], [-12.013, -7.662, 18.83], [-19.564, -14.196, 21.34], [-17.689, -12.07, 21.34], [-15.814, -9.944, 21.34], [-13.938, -7.819, 21.34], [-21.439, -16.322, 21.34], [-21.642, -12.424, 21.34], [-19.767, -10.299, 21.34], [-17.891, -8.173, 21.34], [-16.016, -6.047, 21.34], [-23.517, -14.55, 21.34], [-21.541, -14.373, 23.335], [-19.665, -12.247, 23.335], [-17.79, -10.122, 23.335], [-15.915, -7.996, 23.335], [-14.039, -5.87, 23.335], [-19.463, -16.144, 23.335], [-17.588, -14.019, 23.335], [-15.712, -11.893, 23.335], [-13.837, -9.767, 23.335], [-11.962, -7.642, 23.335]]}, "structure_relaxed_by_DFT": {"cell_angstrom": [[-4.156, 3.543, 0.0], [-9.377, -10.629, 0.0], [0.0, 0.0, 28.835]], "elements": ["O", "O", "O", "O", "Ti", "Ti", "Ti", "Ti", "O", "O", "O", "O", "O", "O", "O", "O", "Ti", "Ti", "Ti", "Ti", "O", "O", "O", "O", "O", "O", "O", "O", "Ti", "Ti", "Ti", "Ti", "O", "O", "O", "O", "O", "O", "O", "O", "Ti", "Ti", "Ti", "Ti", "O", "O", "O", "O", "O", "O", "O", "O", "Ti", "Ti", "Ti", "Ti", "O", "O", "O", "O", "O", "O", "O", "O", "Ti", "Ti", "Ti", "Ti", "O", "O", "O", "O", "Al", "Al", "Al", "Al", "Al", "Al", "Al", "Al", "Al", "Al", "Al", "Al", "Al", "Al", "Al", "Al", "Al", "Al", "Al", "Al", "Al", "Al", "Al", "Al", "Al", "Al", "Al", "Al", "Al", "Al", "Al", "Al", "Al", "Al", "Al", "Al", "Al", "Al", "Al", "Al"], "positions_angstrom": [[-8.068, -5.076, 5.5], [-6.762, -1.533, 5.5], [-9.373, -8.618, 5.5], [-5.457, 2.01, 5.5], [-9.578, -4.518, 6.312], [-4.117, -4.518, 6.312], [-10.883, -8.061, 6.312], [-2.812, -0.976, 6.312], [-10.72, -6.11, 6.119], [-9.415, -2.567, 6.119], [-2.648, 0.976, 6.119], [-3.954, -2.567, 6.119], [-7.262, -7.383, 6.902], [-5.957, -3.84, 6.902], [-12.723, -7.383, 6.902], [-4.652, -0.298, 6.902], [-8.262, -9.027, 6.95], [-6.956, -5.484, 6.95], [-4.346, 1.602, 6.95], [-5.651, -1.941, 6.95], [-8.734, -4.829, 7.853], [-7.429, -1.286, 7.853], [-10.04, -8.372, 7.853], [-1.968, -1.286, 7.853], [-12.087, -5.606, 8.957], [-6.627, -5.606, 8.957], [-4.016, 1.48, 8.957], [-5.321, -2.063, 8.957], [-8.311, -4.986, 9.723], [-7.006, -1.443, 9.723], [-9.616, -8.528, 9.723], [-1.545, -1.443, 9.723], [-9.312, -6.629, 9.87], [-8.007, -3.086, 9.87], [-1.241, 0.457, 9.87], [-6.702, 0.457, 9.87], [-10.06, -4.34, 10.439], [-4.605, -4.339, 10.421], [-11.367, -7.882, 10.435], [-3.298, -0.8, 10.44], [-11.072, -5.982, 10.501], [-5.608, -5.977, 10.496], [-2.999, 1.104, 10.505], [-4.308, -2.439, 10.506], [-8.606, -8.905, 11.342], [-7.288, -5.353, 11.358], [-4.685, 1.733, 11.35], [-6.003, -1.821, 11.354], [-10.674, -6.122, 12.481], [-9.336, -2.568, 12.468], [-2.598, 0.958, 12.475], [-3.927, -2.607, 12.48], [-8.27, -9.022, 13.222], [-6.955, -5.502, 13.237], [-4.334, 1.598, 13.228], [-5.646, -1.928, 13.237], [-7.967, -7.129, 13.386], [-6.601, -3.605, 13.48], [-13.389, -7.137, 13.412], [-5.347, -0.034, 13.391], [-8.633, -4.875, 14.104], [-7.363, -1.308, 14.1], [-9.962, -8.398, 14.086], [-1.874, -1.317, 14.068], [-9.741, -6.475, 13.997], [-8.407, -2.938, 13.965], [-1.636, 0.6, 13.986], [-2.958, -2.924, 13.991], [-11.363, -5.849, 14.858], [-5.9, -6.066, 14.858], [-3.242, 1.18, 14.872], [-4.514, -2.177, 14.864], [-19.752, -13.546, 16.604], [-17.562, -11.925, 17.194], [-15.489, -9.989, 17.146], [-14.194, -7.219, 17.039], [-20.842, -16.236, 16.643], [-22.169, -12.265, 17.063], [-20.014, -10.542, 17.139], [-17.972, -8.763, 16.602], [-16.822, -6.124, 16.658], [-23.248, -14.862, 17.119], [-21.486, -14.34, 19.125], [-19.66, -12.249, 19.192], [-17.773, -10.085, 19.173], [-15.946, -7.945, 19.096], [-14.048, -5.845, 19.306], [-19.505, -16.199, 19.232], [-17.63, -14.033, 19.199], [-15.687, -11.89, 19.17], [-13.841, -9.73, 19.239], [-12.004, -7.644, 18.827], [-19.573, -14.19, 21.191], [-17.697, -12.064, 21.191], [-15.822, -9.938, 21.191], [-13.947, -7.813, 21.191], [-21.448, -16.316, 21.191], [-21.65, -12.419, 21.191], [-19.775, -10.293, 21.191], [-17.9, -8.167, 21.191], [-16.024, -6.041, 21.191], [-23.526, -14.544, 21.191], [-21.549, -14.367, 23.186], [-19.674, -12.241, 23.186], [-17.799, -10.116, 23.186], [-15.923, -7.99, 23.186], [-14.048, -5.864, 23.186], [-19.472, -16.139, 23.186], [-17.596, -14.013, 23.186], [-15.721, -11.887, 23.186], [-13.846, -9.761, 23.186], [-11.97, -7.636, 23.186]]}, "notes_on_the_results": {"warnings": ["The first layer's atoms have moved sideways against one another by 0.5 Å in rms, so that layer has turned or rearranged under the rest of the film, and the results are for that structure. In PET-MAD this placing takes 0.71 J/m² to part, against a median of 0.71 for all 16.", "By PET-MAD's energies of known phases, these two would react, by 0.38 eV an atom. This is their contact before any new phase has grown."]}, "run_times": ["search of a film's placings with PET-MAD (112 atoms): 86 s on 16 vCPUs (AMD EPYC).", "r²SCAN+rVV10 relaxation of a slab, 5 runs (40 to 112 atoms): 85 to 396 s each on 16 vCPUs (AMD EPYC, Intel Xeon).", "r²SCAN+rVV10 levels of a slab (112 atoms): 49 s on 16 vCPUs (AMD EPYC)."]}